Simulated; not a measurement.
{"formula": "CsMnBi", "space_group": "P4/nmm", "property": "electric field gradients and quadrupole couplings", "method": {"name": "r²SCAN+rVV10", "program": "dft", "known_error": "In our tests on 74 crystals, none a known magnet or with a U, 83 quadrupole couplings lay typically 10% from the measured ones, but small ones can be far off, and in four salts with nearly degenerate d orbitals Fe's Mössbauer splittings were mostly 1.6 to 3 times too large."}, "notes": ["The gradients are for atoms at rest. Vzz is the tensor's principal value of largest size. A coupling is the size of eQVzz/h, for the isotope's tabulated quadrupole moment Q (Stone, IAEA, INDC(NDS)-0833, 2021, and for Bi arXiv:2503.19488). The gradients are calculated with harder PAW data than usual, which can change the gradients at elements other than Bi by about a tenth.", "Spin–orbit coupling is left out, which can move the gradients at and beside Bi. In our tests it moved some heavy elements' by next to nothing, and Bi's in Bi₂Se₃ by over half.", "The gradients are those of the magnetic state, whose order, uneven filling of the orbitals or slight distortion can give a site a gradient or an asymmetry that the structure's symmetry forbids. Where it makes a site's atoms differ, the largest is given. An NQR line leaves out the hyperfine field of that order, which would split it.", "The remaining notes are on the crystal's structure and ground state.", "The ground state's two gaps alone don't show whether spin–orbit coupling has inverted the bands.", "Without spin–orbit coupling, the gap in r²SCAN+rVV10 of a compound of Pb, Bi or Po can be far wider than the real one, as it is in PbTe and Bi₂Te₃.", "With spin–orbit coupling a gap in r²SCAN+rVV10 is usually too narrow, unless the bands are inverted, so it needn't be nearer the real one than the gap without.", "r²SCAN+rVV10 can choose the wrong magnetic order, or give one to a crystal that really has none."], "structure": {"origin_choice": 2, "cell": {"a": 4.841, "c": 9}, "sites": [["Cs", "2c", 0.25, 0.25, 0.3549], ["Mn", "2a", 0.75, 0.25, 0], ["Bi", "2c", 0.25, 0.25, 0.825]], "relaxed_in": "r²SCAN+rVV10", "starting_structure": "a calculated one from the Materials Project"}, "values": {"sites": {"Cs": {"Vzz_1e21_V_per_m2": -0.24, "asymmetry": 0.0, "isotope": "133Cs", "quadrupole_coupling_size_MHz": 0.02, "highest_NQR_line_MHz": 0.004}, "Mn": {"Vzz_1e21_V_per_m2": 1.53, "asymmetry": 0.0, "isotope": "55Mn", "quadrupole_coupling_size_MHz": 12.2, "highest_NQR_line_MHz": 3.67}, "Bi": {"Vzz_1e21_V_per_m2": -0.5, "asymmetry": 0.0, "Vzz_axis": "along c", "isotope": "209Bi", "quadrupole_coupling_size_MHz": 5.15, "highest_NQR_line_MHz": 0.858}}}, "ground_state": {"method": "r²SCAN+rVV10", "program": "dft", "energy_above_hull_meV_per_atom": 0, "magnetic_order": "antiferromagnetic"}, "notes_on_the_results": {"notes": ["By Löwdin's projections, Bi's p orbital along the axis of Vzz holds 1.42 electrons, and the two across it 1.38 each on average. These counts move charge from anions to cations, so they compare only between sites with like neighbours, and to about 0.03 electron. In our tests an imbalance of under 0.2 electron followed the gradient poorly."]}, "run_times": {"this_property": ["r²SCAN+rVV10 single point with electric field gradients (12 atoms, 128 k-points, spin-polarised, 800 eV cutoff): 36 s on 16 vCPUs (AMD EPYC).", "r²SCAN+rVV10 single point (12 atoms, 128 k-points, spin-polarised): 34 s on 16 vCPUs (AMD EPYC).", "Together these used 19 vCPU-minutes."]}}